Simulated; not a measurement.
{"formula": "CuCrW2O8", "space_group": "C2/c", "property": "magnetic ordering temperature, exchange couplings and magnons", "method": {"name": "r²SCAN+U (U = 1 eV on Cr and 3 eV on W) fit to collinear orders' energies, with a classical Monte Carlo", "program": "The DFT code and UppASD 6.0.2", "known_error": "On oxides and fluorides with a U it was mostly too low, and came within a quarter of the measured ordering temperature for 7 of 9 in our first test but only 1 of 11 in a second, where it gave 0.1 to 2 times the measured one, and it was far too high for a ferromagnetic iodide."}, "notes": ["The couplings are from the energies of collinear orders, with the relaxed crystal held. 19 runs were made, in cells of up to 48 atoms. The k-meshes have 36 to 80 points.", "The magnons are from linear spin-wave theory without anisotropy.", "The Curie–Weiss temperature is much rougher than an ordering temperature, and can have the wrong sign where couplings compete.", "A coupling's neighbours are the number of such pairs that an atom of its first site has, on average.", "With the same couplings, quantum spins S would have mean-field and Curie–Weiss temperatures (S + 1)/S times as large as these classical ones.", "With a U the couplings and magnons may still be too strong. Classical spins order too low, which can hide that in the temperature.", "The values leave out spin–orbit coupling.", "The remaining notes are on the crystal's structure and ground state.", "r²SCAN binds monovalent Cu in oxides too weakly against divalent Cu and the metal, by about 0.1 eV for each Cu atom in our test against measurement. So it makes Cu₂O unstable against CuO and Cu, though the real one is stable.", "In our tests on oxides, the gap in r²SCAN with a U missed measured ones by 0.5 eV on average, and was about as often too wide as too narrow.", "r²SCAN+U can choose the wrong magnetic order, or give one to a crystal that really has none."], "values": {"neel_temperature_K": 7.0, "mean_field_temperature_K": 11, "curie_weiss_temperature_K": 2.8, "model_keeps_the_order": true, "magnon_bandwidth_meV": 2.6, "fastest_magnon_speed_km_per_s": 0.82, "slowest_magnon_speed_km_per_s": 0.16, "mean_spins_with_what_they_induce_μB": {"Cr": 3.0}, "chief_couplings": [{"pair": "Cr–Cr", "distance_Å": 4.67, "neighbours": 2, "spins": "opposed", "J_meV": 0.24}, {"pair": "Cr–Cr", "distance_Å": 4.92, "neighbours": 2, "spins": "parallel", "J_meV": 0.43}, {"pair": "Cr–Cr", "distance_Å": 5.5, "neighbours": 2, "spins": "opposed", "J_meV": -0.62}, {"pair": "Cr–Cr", "distance_Å": 5.52, "neighbours": 2, "spins": "opposed", "J_meV": -0.2}, {"pair": "Cr–Cr", "distance_Å": 7.33, "neighbours": 4, "spins": "parallel", "J_meV": 0.14}, {"pair": "Cr–Cr", "distance_Å": 7.79, "neighbours": 2, "spins": "opposed", "J_meV": 0.07}, {"pair": "Cr–Cr", "distance_Å": 8.81, "neighbours": 4, "spins": "parallel", "J_meV": 0.06}, {"pair": "Cr–Cr", "distance_Å": 9.24, "neighbours": 2, "spins": "parallel", "J_meV": 0.04}]}, "structure": {"cell": {"a": 9.244, "b": 11.368, "c": 4.923, "beta": 90.31}, "sites": [["Cu", "4e", 0, 0.1596, 0.25], ["Cr", "4e", 0, 0.6747, 0.25], ["W", "8f", 0.2489, 0.4106, 0.2572], ["O", "8f", 0.1178, 0.3189, 0.0846], ["O", "8f", 0.1228, 0.1947, 0.6076], ["O", "8f", 0.1354, 0.44, 0.5807], ["O", "8f", 0.145, 0.0486, 0.0563]], "relaxed_in": "r²SCAN+U (U = 1 eV on Cr and 3 eV on W)", "starting_structure": "a calculated one from the Alexandria database"}, "ground_state": {"method": "r²SCAN+U", "program": "dft", "energy_above_hull_meV_per_atom": 28, "magnetic_order": "antiferromagnetic"}, "notes_on_the_results": {"notes": ["They are fitted to E = −Σ J e·e over pairs of unit vectors, so a positive J favours parallel spins. There are 8 couplings, out to 9.2 Å, which take in those of longer bonds. The fit has no separate term for 4 bonds within that reach, the shortest at 8.39 Å, so their couplings are either missing or taken in by others. The fit misses the energies by 0.03 meV per spin, where those energies span 2.4 meV per spin. With only 7 of the couplings it misses by 0.04, so the others may be standing in for something else, and the results are rough.", "All of one atom's couplings add up to: Cr +2.75 meV. In such a sum each counts as positive where it favours this order. In the model, parallel spins lie 1.0 meV per spin above this order, with the structure held.", "In the model this order is stable against every small turn, so no spiral, canting or other order lies lower."]}, "run_times": {"this_property": ["r²SCAN+U single point, 19 runs (spin-polarised): from 23 s (24 atoms, 80 k-points) to 96 s (48 atoms, 40 k-points) on 16 vCPUs (Intel Xeon), summing to 14 min.", "UppASD, classical Heisenberg Monte Carlo temperature scan with the model's ground state and spin waves (2 spins and 20 couplings per cell, supercells of some thousands of spins): 16 s on 16 vCPUs (Intel Xeon).", "Together these used 3.9 vCPU-hours."]}}